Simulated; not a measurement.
{"material": "amorphous SiO₂/largely crystalline HfO₂ with an oxide layer of 75% Sr and 25% V", "family": "dipole layers between amorphous silica and largely crystalline hafnia", "design": {"dopant": "V", "codopant": "Sr", "share": 75}, "added_cations_1e14_per_cm2": {"Sr": 5.44, "V": 1.81}, "method": "Learned potentials made this structure. NEP89 quenched the two films, and PET-MAD relaxed them, and then, with every mass set to 25 u, melted the middle of the stack at 5000 K, held it at 3200 K for 4.5 ps, cooled it to 1400 K in 9 ps and then to 100 K, and relaxed it. r²SCAN at 500 eV (PAW, Γ point, dipole correction) then relaxed it for up to 12 steps, towards 0.12 eV/Å. Atoms tagged 0 stayed where the potentials put them, and those tagged 2 moved as one body. The undoped stacks' and crystalline oxides' values were calculated beforehand in the DFT code, with the same PAW files. A threshold shift is the vacuum step of a blank, which is the same stack with a layer of HfO₂, less this stack's.", "check_against_measurements": "This method missed its check: for six elements, differences between mean shifts were 0.32 V off, where 0.25 was allowed and predicting no change gives 0.44. That supports a large change's direction, and not its size. The other quantities are unchecked. Measured with Sr alone, in other stacks: the most negative of five caps of unknown dose (Kirsch et al., Applied Physics Letters, 2008), whose shifts were 0.25 to 0.6 V in size (Sivasubramani et al., VLSI Symposium 2007). No measured shift was compared for V.", "limits": "There is no silicon channel, gate metal or fixed charge, and the layer was put at the interface by hand. The potentials have no explicit long-range electrostatics. PET-MAD's energies favour large dipoles more than r²SCAN's do, so it probably exaggerates differences between layers. The slab's free faces can set its gap. The melt's height is fixed by an assumed volume for each oxide, which the added thickness mostly repeats.", "note": "This is one small glass. Its step scatters from glass to glass by 0.6 to 1.2 V, depending on the layer, so only the mean of many is a prediction. A state's shares are as the DFT code divides it among the atoms, and another division would give other shares.", "zero_of_the_shifts": "The blank only adds HfO₂ to HfO₂, which should shift nothing, yet its vacuum step lies 0.26 ± 0.05 V from that of the stack with no layer, for an unknown cause. So the zero of these shifts is unsure by about that much, and those from the blank were mostly more negative than the measured ones.", "threshold_shift_of_all_cells_V": {"mean": -0.966, "standard_error": 0.083, "cells": 128, "mean_from_the_stack_with_no_layer": -0.702}, "r2SCAN": {"vacuum_step_hafnia_less_silica_eV": -0.602, "slab_gap_eV": 2.886, "highest_filled_state_shares": {"O": 0.95, "Si": 0.01, "Hf": 0.03, "Sr": 0.01, "V": 0.0}, "lowest_empty_state_shares": {"O": 0.29, "Si": 0.01, "Hf": 0.01, "Sr": 0.01, "V": 0.68}, "threshold_shift_V": -1.784, "largest_force_left_eV_per_angstrom": 0.069, "dopants": {"Sr": {"effective_coordination_number": 4.77, "oxygen_bond_angstrom": 2.502, "share_of_its_oxygens_on_Si": 0.6, "share_of_its_oxygens_on_Hf": 0.4}, "V": {"effective_coordination_number": 3.71, "oxygen_bond_angstrom": 1.699, "share_of_its_oxygens_on_Si": 0.5, "share_of_its_oxygens_on_Hf": 0.12}}, "Si_O_Si_bridges": 40, "oxygens_on_one_Si": 16, "O_O_bonds": 0}, "structure_from_the_learned_potentials": {"cell_angstrom": [10.5, 10.5, 30.0], "elements": "O Si Si Si O O O Si O O O Si Si O Si O Si Si Si O Si O O Si O O O Si Si O O O O O Si O O Si O O Si O O O O Si O O Si O O O O Si O Si O O O Si Si O O Si O O O O O O O O Hf O O Hf O O O O Hf O O Hf Hf O Hf O O O Hf O Hf O O O O O Hf O Hf O O O Hf O O Hf O O Hf Hf O O Hf O O O O Hf Hf O O O O Hf O Hf O O Hf O O O Hf O O O Hf O Hf O O Hf Sr O Sr O Sr O V Sr O O O Sr O O Sr V O O O", "tags": "1110001111100100011011100101100111000101100000110010101100000111001000012121221112122112221111122121211122121111212222112211112222121122222211211111111111111111111", "positions_angstrom": [[2.981, 5.011, 12.297], [4.173, 4.09, 11.768], [6.371, 7.438, 9.471], [1.159, 3.825, 6.285], [6.919, 7.622, 6.301], [6.469, 1.469, 6.522], [10.052, 4.138, 10.227], [8.934, 3.481, 11.28], [9.86, 10.177, 12.988], [7.748, 0.433, 11.517], [1.667, 9.912, 10.783], [8.874, 3.632, 6.61], [10.361, 4.846, 8.786], [4.208, 2.503, 12.095], [3.841, 4.795, 6.089], [1.033, 4.197, 7.872], [7.846, 0.888, 7.2], [7.216, 1.242, 10.21], [4.713, 10.043, 10.192], [4.77, 3.497, 5.69], [8.333, 5.408, 13.719], [9.47, 2.337, 12.308], [2.142, 8.328, 12.779], [8.081, 8.376, 7.184], [1.217, 0.791, 8.522], [4.794, 0.893, 14.399], [1.856, 8.238, 7.702], [2.435, 9.787, 12.204], [0.581, 10.426, 9.719], [8.982, 2.022, 6.904], [10.392, 9.069, 9.154], [7.327, 6.661, 13.267], [5.431, 8.592, 10.092], [9.67, 5.962, 14.318], [2.26, 1.358, 7.419], [3.602, 4.779, 7.688], [3.718, 9.927, 8.912], [9.323, 0.733, 11.978], [2.317, 4.683, 5.496], [7.691, 2.8, 10.416], [3.382, 3.27, 16.965], [7.567, 8.204, 8.744], [1.594, 2.268, 6.27], [10.159, 4.002, 5.659], [4.715, 6.122, 5.767], [6.066, 3.047, 6.573], [5.586, 4.762, 12.26], [5.621, 0.87, 10.118], [0.318, 7.854, 8.178], [0.245, 6.421, 8.952], [10.015, 0.804, 10.476], [8.157, 9.908, 6.643], [4.716, 3.791, 16.011], [4.162, 3.597, 8.63], [2.244, 0.46, 13.298], [6.113, 6.315, 12.215], [7.372, 3.883, 6.049], [3.384, 2.216, 8.231], [7.768, 0.681, 8.785], [3.17, 9.232, 7.536], [5.41, 7.195, 6.777], [4.08, 4.158, 10.12], [6.727, 6.466, 10.68], [4.722, 8.812, 17.968], [5.585, 6.609, 8.292], [2.811, 0.039, 6.643], [3.988, 9.975, 11.64], [9.612, 7.793, 7.057], [8.996, 4.578, 7.933], [4.389, 8.449, 6.845], [5.712, 3.369, 8.145], [4.942, 7.328, 12.555], [4.28, 0.031, 24.075], [4.248, 8.572, 20.74], [5.752, 0.032, 22.69], [0.579, 0.044, 20.225], [2.987, 8.789, 24.447], [8.272, 7.031, 22.496], [1.191, 3.475, 19.094], [9.877, 8.802, 16.357], [0.059, 7.082, 17.158], [8.276, 3.532, 22.497], [9.525, 9.186, 20.446], [4.28, 3.532, 24.078], [6.864, 5.285, 22.981], [1.439, 8.693, 20.896], [5.783, 7.149, 20.308], [5.747, 7.033, 22.688], [0.181, 1.782, 24.498], [0.18, 8.783, 24.5], [9.08, 0.117, 16.717], [0.956, 7.063, 18.976], [0.166, 3.465, 17.322], [7.577, 0.014, 15.538], [4.199, 5.84, 20.193], [3.027, 0.033, 22.489], [5.428, 8.781, 24.503], [6.823, 8.887, 20.887], [9.532, 3.532, 24.078], [5.4, 6.36, 15.518], [1.614, 5.286, 22.976], [9.476, 1.339, 20.482], [1.784, 5.345, 20.911], [7.887, 0.271, 18.273], [1.617, 1.784, 22.974], [0.496, 7.035, 22.685], [9.739, 5.234, 17.174], [6.867, 1.782, 22.983], [6.529, 1.297, 20.827], [9.62, 5.22, 20.576], [4.737, 0.237, 20.701], [10.1, 7.223, 20.469], [5.752, 3.533, 22.691], [6.945, 5.52, 20.578], [1.616, 8.784, 22.973], [0.501, 0.034, 22.684], [0.178, 5.284, 24.5], [5.425, 5.283, 24.504], [5.809, 7.695, 18.423], [3.05, 3.772, 20.172], [9.53, 7.033, 24.077], [8.278, 0.026, 22.497], [5.021, 10.236, 18.794], [3.883, 1.935, 20.404], [9.089, 3.361, 18.836], [7.942, 0.003, 20.208], [3.025, 3.534, 22.494], [9.535, 0.03, 24.077], [8.238, 5.285, 24.451], [8.241, 1.784, 24.452], [8.21, 5.192, 18.968], [2.985, 5.288, 24.447], [1.364, 1.871, 20.943], [8.857, 7.082, 18.879], [6.865, 8.783, 22.981], [3.02, 7.042, 22.491], [0.499, 3.535, 22.685], [2.988, 1.785, 24.446], [4.277, 7.034, 24.076], [5.428, 1.782, 24.503], [2.776, 7.264, 20.11], [3.216, 8.277, 18.329], [8.238, 8.782, 24.454], [10.25, 3.243, 20.525], [5.778, 1.117, 16.799], [2.92, 2.886, 14.367], [5.967, 9.014, 14.349], [3.81, 3.911, 18.386], [3.118, 7.005, 11.026], [1.478, 7.178, 15.877], [3.586, 1.674, 13.546], [2.876, 5.582, 14.712], [7.376, 4.556, 14.797], [3.346, 1.684, 16.957], [4.723, 9.3, 16.429], [10.475, 8.152, 13.954], [6.783, 4.972, 17.5], [8.468, 4.649, 12.278], [2.256, 10.062, 16.6], [6.084, 4.941, 15.952], [1.98, 4.012, 16.519], [0.628, 10.498, 18.337], [10.052, 1.849, 16.409]]}, "structure_after_r2SCAN": {"cell_angstrom": [10.5, 10.5, 30.0], "elements": "O Si Si Si O O O Si O O O Si Si O Si O Si Si Si O Si O O Si O O O Si Si O O O O O Si O O Si O O Si O O O O Si O O Si O O O O Si O Si O O O Si Si O O Si O O O O O O O O Hf O O Hf O O O O Hf O O Hf Hf O Hf O O O Hf O Hf O O O O O Hf O Hf O O O Hf O O Hf O O Hf Hf O O Hf O O O O Hf Hf O O O O Hf O Hf O O Hf O O O Hf O O O Hf O Hf O O Hf Sr O Sr O Sr O V Sr O O O Sr O O Sr V O O O", "tags": "1110001111100100011011100101100111000101100000110010101100000111001000012121221112122112221111122121211122121111212222112211112222121122222211211111111111111111111", "positions_angstrom": [[2.987, 4.877, 12.34], [4.178, 3.989, 11.761], [6.374, 7.427, 9.472], [1.159, 3.825, 6.285], [6.919, 7.622, 6.301], [6.469, 1.469, 6.522], [10.08, 4.137, 10.227], [8.954, 3.474, 11.276], [9.904, 10.161, 12.948], [7.756, 0.429, 11.52], [1.679, 9.995, 10.779], [8.874, 3.632, 6.61], [10.361, 4.846, 8.786], [4.225, 2.394, 12.015], [3.841, 4.795, 6.089], [1.033, 4.197, 7.872], [7.846, 0.888, 7.2], [7.223, 1.237, 10.214], [4.725, 10.029, 10.183], [4.77, 3.497, 5.69], [8.335, 5.398, 13.701], [9.486, 2.331, 12.302], [2.115, 8.26, 12.651], [8.081, 8.376, 7.184], [1.217, 0.791, 8.522], [4.978, 0.791, 14.284], [1.856, 8.238, 7.702], [2.452, 9.743, 12.175], [0.572, 10.437, 9.717], [8.982, 2.022, 6.904], [10.392, 9.069, 9.154], [7.266, 6.6, 13.257], [5.455, 8.59, 10.093], [9.647, 6.017, 14.289], [2.26, 1.358, 7.419], [3.602, 4.779, 7.688], [3.718, 9.927, 8.912], [9.335, 0.728, 11.968], [2.317, 4.683, 5.496], [7.709, 2.794, 10.413], [3.536, 3.098, 16.966], [7.567, 8.204, 8.744], [1.594, 2.268, 6.27], [10.159, 4.002, 5.659], [4.715, 6.122, 5.767], [6.066, 3.047, 6.573], [5.601, 4.666, 12.22], [5.632, 0.856, 10.105], [0.318, 7.854, 8.178], [0.245, 6.421, 8.952], [9.992, 0.815, 10.45], [8.157, 9.908, 6.643], [4.897, 3.634, 16.053], [4.162, 3.597, 8.63], [2.332, 0.342, 13.358], [6.085, 6.233, 12.18], [7.372, 3.883, 6.049], [3.384, 2.216, 8.231], [7.768, 0.681, 8.785], [3.17, 9.232, 7.536], [5.41, 7.195, 6.777], [4.044, 4.155, 10.117], [6.732, 6.435, 10.665], [5.007, 8.708, 17.891], [5.585, 6.609, 8.292], [2.811, 0.039, 6.643], [4.005, 9.954, 11.63], [9.612, 7.793, 7.057], [8.996, 4.578, 7.933], [4.389, 8.449, 6.845], [5.712, 3.369, 8.145], [4.886, 7.22, 12.495], [4.572, -0.033, 24.023], [4.505, 8.501, 20.686], [6.044, -0.032, 22.638], [0.885, -0.017, 20.2], [3.28, 8.725, 24.395], [8.564, 6.967, 22.443], [1.319, 3.376, 19.04], [10.122, 8.767, 16.37], [0.239, 7.003, 17.151], [8.568, 3.468, 22.445], [9.805, 9.14, 20.37], [4.572, 3.468, 24.025], [7.156, 5.221, 22.929], [1.712, 8.624, 20.842], [6.059, 7.102, 20.252], [6.039, 6.969, 22.636], [0.473, 1.718, 24.446], [0.473, 8.719, 24.448], [9.233, 0.049, 16.606], [1.201, 6.984, 18.924], [0.302, 3.373, 17.294], [7.748, -0.128, 15.43], [4.513, 5.857, 20.07], [3.319, -0.031, 22.437], [5.72, 8.717, 24.451], [7.064, 8.889, 20.83], [9.824, 3.468, 24.026], [5.457, 6.222, 15.553], [1.906, 5.222, 22.924], [9.768, 1.272, 20.459], [2.068, 5.233, 20.855], [8.119, 0.22, 18.198], [1.909, 1.72, 22.922], [0.788, 6.971, 22.633], [9.925, 5.157, 17.136], [7.159, 1.718, 22.931], [6.826, 1.24, 20.775], [9.863, 5.178, 20.522], [5.058, 0.077, 20.649], [10.354, 7.174, 20.43], [6.044, 3.469, 22.638], [7.215, 5.467, 20.552], [1.908, 8.72, 22.921], [0.793, -0.03, 22.632], [0.471, 5.22, 24.448], [5.718, 5.219, 24.451], [6.138, 7.647, 18.357], [3.138, 3.466, 20.161], [9.822, 6.969, 24.025], [8.57, -0.038, 22.445], [5.279, 10.138, 18.704], [4.138, 1.733, 20.375], [9.247, 3.295, 18.828], [8.233, -0.035, 20.141], [3.317, 3.47, 22.441], [9.827, -0.034, 24.024], [8.53, 5.221, 24.399], [8.533, 1.72, 24.4], [8.426, 5.141, 18.935], [3.277, 5.224, 24.395], [1.666, 1.885, 20.88], [9.106, 7.033, 18.842], [7.158, 8.719, 22.928], [3.312, 6.978, 22.439], [0.792, 3.471, 22.633], [3.28, 1.721, 24.394], [4.569, 6.97, 24.024], [5.721, 1.718, 24.451], [3.048, 7.159, 20.04], [3.513, 8.143, 18.261], [8.53, 8.718, 24.401], [10.423, 3.199, 20.512], [5.948, 1.009, 16.714], [3.13, 2.776, 14.357], [6.107, 8.929, 14.255], [3.947, 3.702, 18.406], [3.042, 6.831, 11.02], [1.631, 7.086, 15.83], [3.709, 1.547, 13.507], [3.026, 5.453, 14.751], [7.45, 4.477, 14.769], [3.523, 1.515, 16.89], [4.959, 9.185, 16.347], [10.558, 8.148, 13.966], [6.953, 4.922, 17.499], [8.495, 4.659, 12.252], [2.469, 9.857, 16.588], [6.204, 4.835, 15.981], [2.147, 3.851, 16.502], [0.962, 10.48, 18.335], [10.16, 1.802, 16.338]]}, "run_times": ["melt and quench of 2 cells with the learned potential PET-MAD, 64 runs (163 atoms): 2,560 to 5,248 s each on 4 vCPUs (AMD EPYC, Intel Xeon).", "r²SCAN relaxation, 128 runs (163 atoms): 107 to 1,574 s each on 16 vCPUs (AMD EPYC, Intel Xeon).", "HSE06 single point, 4 runs (163 atoms): 439 to 1,027 s each on 16 vCPUs (AMD EPYC, Intel Xeon)."]}